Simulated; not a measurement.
{"formula": "Sc2TiNi4Ge4", "space_group": "Immm", "property": "magnetic ground state among collinear orders", "method": {"name": "r²SCAN", "program": "dft", "known_error": "On metals with no moment on V to Ni or in an f shell in our tests, it told rightly whether a magnet has a net moment or is an antiferromagnet in 4 of 7, gave moments to 7 of 18 that have no magnetic order, and made weak magnets' moments several times too large. Its competing phases and elements may have used any of our builds. Put on one zero, their energies agreed within 0.13 meV per atom in nine of ten, but about one magnetic run in fifty ended in another state."}, "notes": ["The moments are spins alone, and a site's is that within a sphere whose radius is about 0.4 of its atom's shortest bond."], "caution": "Some of these results are doubtful; see the notes after them.", "values": {"magnetic_order": "ferromagnetic", "kind_of_order_is_decided_in_this_method": false, "net_moment_μB_per_formula_unit": 0.46, "magnetisation_T": 0.033, "site_moments_μB": {"Ti": 0.16, "Ni": 0.07}, "spin_polarisation_at_fermi_level_percent": -1, "list_of_orders": [{"order": "parallel spins", "energy_meV_per_magnetic_atom": 0}, {"order": "spins opposed in none of the Ti–Ti pairs at 3.86 Å and all at 6.48 Å", "energy_meV_per_magnetic_atom": 0.6}, {"order": "spins opposed in all of the Ti–Ti pairs at 3.86 Å and all at 6.48 Å", "energy_meV_per_magnetic_atom": 1.2}, {"order": "no moments", "energy_meV_per_magnetic_atom": 3.8}]}, "structure": {"cell": {"a": 3.864, "b": 6.478, "c": 12.766}, "sites": [["Sc", "4i", 0, 0, 0.373], ["Ti", "2b", 0, 0.5, 0.5], ["Ni", "8l", 0, 0.198, 0.1787], ["Ge", "4g", 0, 0.2912, 0], ["Ge", "4j", 0.5, 0, 0.2132]], "relaxed_in": "r²SCAN", "starting_structure": "a calculated one from the Open Quantum Materials Database"}, "ground_state": {"method": "r²SCAN", "program": "dft", "energy_above_hull_meV_per_atom": 48}, "notes_on_the_results": {"notes": ["By their coarse meshes of k-points, the list's energies can be several meV off.", "The polarisation is averaged over about 0.1 eV, and is negative since it favours the minority spin.", "The magnetic order is undecided, since the lowest states are too close to rank with confidence. One of them has opposed spins and no net moment, and the values are for another. DFT often gives a metal weak moments that the real one lacks, so this one's may not be real.", "No state is clearly lower than this one, of those found from seven collinear starts. The list's distances and energies, per Ti, are from rougher runs with fewer k-points, on the structure relaxed from parallel spins. With the full k-points, and relaxed only where that promised a gain, the best other state lies 0.1 meV per Ti lower. That is so slight that parallel spins are shown by convention."]}}